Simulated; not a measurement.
{"formula": "ZrO2", "space_group": "Pca2_1", "property": "point defect", "of": {"defect": "Ga on Zr's site"}, "method": {"name": "DD-RSH-CAM supercell at one k-point, with the atoms relaxed from where r²SCAN left them after a search in PBEsol, and corrected for its size, with r²SCAN's changes of energy in a larger supercell of 192 atoms", "program": "VASP 6.6.1, with our DFT code for the band gap and the permittivities, and pydefect 0.10.1 for the correction", "known_error": "Four deep acceptors' levels were 0.4 to 1.2 eV deeper than measured; those tests had no larger supercell and no relaxation in the hybrid. This method failed a later check on impurities of many sorts, though it would have passed without the cases in Ge. It missed 6 of 24 measured levels, and we allowed at most a fifth. With each missed one put at a band edge, it was off by 19% of the gap on average, and a guess of mid-gap by 28%. That leaves out 82 more, which it hadn't settled or hadn't been run for. Of the 17 in hosts other than Ge it missed 3, and was off by 14%, against that guess's 25%."}, "notes": ["Charges from +1 to −1 were calculated, in a supercell of 96 atoms whose images lie 10.6 Å apart. There, at one mean-value k-point, away from Γ, VASP relaxed 27 defect structures with PBEsol, and then, with r²SCAN, the best at each charge that the defect held. A relaxation stops, often at its first step in the second functional, once it is predicted to gain under 4 meV more in the first or 8 meV in the second, and that gain is counted. One that runs out of steps may have up to 50 meV left. The size correction (after Kumagai and Oba) uses a static permittivity of 22 to 28 by axis.", "No charge more negative than −1 was calculated, so any level at which this Ga takes electrons into its own s shell is missing. This Ga has no valence electron left to give once the defect's charge is −1, so at +1 the further holes are on the host's atoms. Only the nearest neighbours are listed, so longer bonds may be left out.", "The remaining notes are on the crystal's structure and ground state.", "The gap in r²SCAN is typically 20 to 30% too narrow, by our tests."], "structure": {"cell": {"a": 5.287, "b": 5.073, "c": 5.098}, "sites": [["Zr", "4a", 0.0306, 0.2336, 0], ["O", "4a", 0.1342, 0.4323, 0.3582], ["O", "4a", 0.2294, 0.9637, 0.7512]], "relaxed_in": "r²SCAN", "starting_structure": "a calculated one from the Materials Project"}, "values": {"host_band_gap_eV": 6.44, "stable_charges": [1, -1], "further_charges_may_be_stable": true, "transition_levels": [{"charges": "+1/-1", "above_valence_band_eV": 1.92, "below_conduction_band_eV": 4.52}]}, "ground_state": {"method": "r²SCAN", "program": "our DFT code", "energy_above_hull_meV_per_atom": 17, "magnetic_order": "none"}, "notes_on_the_results": {"notes": ["VASP then relaxed the perfect cell and three of the defect's structures in DD-RSH-CAM, on the same lattice. The perfect cell's atoms moved by up to 0.06 Å, which gained 0.17 eV, and the defect's structures were given the same moves beforehand. The valence-band top is the perfect cell's highest level, moved by r²SCAN's step from its k-point to the true top. The gap of 6.44 eV is DD-RSH-CAM's by our DFT code on r²SCAN's structure, plus the 0.04 eV by which relaxing widened it at the cell's k-point. DD-RSH-CAM's share of exact exchange falls from 100% at short range to 20% at long range, which is the inverse of the crystal's electronic permittivity, and is half way between at 0.3 Å. Where a band edge is made of d levels whose shell isn't full, DD-RSH-CAM's gap can be far too wide: by 1 to 3 eV in the monoxides from MnO to NiO (Liu et al., 2020, J. Phys.: Condens. Matter 32, 015502). In our tests it is 0.7 eV too wide in TiO₂, whose shell is empty, and in LiCoO₂, whose cobalt has no moment, it is 6.5 eV where HSE06 gives 4.2.", "With r²SCAN, VASP also relaxed the states that are stable or nearly so in a larger supercell, of 192 atoms whose images lie 14.4 Å apart, and corrected them likewise. That changed their energies by −0.02 eV at +1, +0.01 eV at 0 and +0.01 eV at −1. DD-RSH-CAM wasn't run in that cell, and its energies at those charges are given the same changes.", "As the Fermi level rises through the gap, the defect's charge goes from +1 to −1. (+1/−1) lies 1.92 eV above the valence-band top and 4.52 eV below the conduction-band bottom. It takes more than one electron at once (negative U), and there the charge 0 lies 0.17 eV higher.", "Counting from the valence-band top, the study from r²SCAN's energies, in HSE06's gap of 5.5 eV, has (+1/−1) at 1.09 eV. That puts (+1/−1) 4.40 eV below HSE06's conduction-band bottom.", "At a charge of −1, it has 6 O at 1.96 to 2.26 Å, where Zr had 7 O at 2.04 to 2.32 Å (of which 1 O is now 2.81 Å away). At a charge of +1, it has 5 O at 1.87 to 2.02 Å, where Zr had 7 O at 2.04 to 2.32 Å (of which 2 O are now 2.43 to 2.64 Å away), and lies 0.4 Å off the site, and one O atom has moved 1.1 Å off its site, and two O have formed a bond of 1.46 Å.", "The defect's own relaxation in DD-RSH-CAM gained 0.09 eV at +1, 0.13 eV at 0 and 0.03 eV at −1.", "The following capture's numbers are only for information, and aren't settled, since one of its two states isn't counted as stable. At a charge of 0 the defect can capture an electron from the conduction-band bottom, which frees 4.69 eV. The atoms then move, by 3.1 amu^½ Å in mass-weighted distance, and give 1.53 eV to phonons, so the emission peaks at 3.16 eV. Of that relaxation, 0.33 eV is the correction for the cell's size, mostly for the ions' polarisation beyond it. The motion and its forces are only those within the cell. By the forces that set off that motion, the phonons' mean energy is 50 meV, and so the Huang–Rhys factor is 31. That makes the band 0.65 eV wide at half its height in the cold, and 0.75 eV at 300 K. The two states' parabolas cross 1.6 eV up, which is the classical barrier to capture without light. Any error in DD-RSH-CAM's gap passes into these energies. This capture is at the level (0/−1), 1.75 eV above the valence-band top and 4.69 eV below the conduction-band bottom. That isn't among the levels above, since the state at a charge of 0 misses being stable by 0.17 eV where it comes nearest. In that state, with one unpaired electron and 80% of the atoms' spin on one O, it has 6 O at 1.97 to 2.08 Å, where Zr had 7 O at 2.04 to 2.32 Å (of which 1 O is now 2.84 Å away), and lies 0.3 Å off the site.", "The functionals r²SCAN, HSE06 and DD-RSH-CAM agree that this defect can turn positive (a donor level) or negative (an acceptor level), and that it is stable at a charge of +1 and −1. A level counts here however deep it is, and needn't dope the crystal. Further charges may be stable in each. The one level that can be compared is (+1/−1): r²SCAN, HSE06 and DD-RSH-CAM put it 20%, 23% and 30% of the way up their gaps, and differ by 10% of the gap. These results aren't independent: each hybrid starts from r²SCAN's structures and spins and tries no other charge, and r²SCAN takes HSE06's band edges.", "Across a series of dopants on Zr's site in this crystal, r²SCAN, HSE06 and DD-RSH-CAM agree on the trend of the levels that all three give as values. Among 12 dopants, 24 pairs of those levels have the same charges and lie at least 5% of the gap apart in some functional, and all three put 24 of these pairs in the same order. That leaves out any level that one of them doesn't settle, on which they may agree less. On whether a dopant can turn positive, negative, both or neither anywhere in the gap, they agree for 9 of the 10 whose stable charges all three give.", "The remaining notes are on the crystal's structure and ground state.", "The crystal lies 17 meV per atom above another structure of this formula, a measured one (COD 2300296) in space group P2_1/c."]}, "run_times": {"this_property": ["Our DFT code, r²SCAN DFPT permittivity and Born charges with their ground state (12 atoms, 72 k-points, further k-points of its own for the field's response): 13 s on 16 vCPUs (Intel Xeon).", "Our DFT code, RPA@r²SCAN dielectric matrix at one q-point with its ground state (12 atoms, 4 k-points, 1,227 empty bands, 150 eV screening cutoff): 19 s on 16 vCPUs (AMD EPYC).", "Our DFT code, DD-RSH-CAM single point (12 atoms, 36 k-points): 30 s on 16 vCPUs (Intel Xeon).", "Our DFT code, DD-RSH-CAM's screened stand-in single point with band energies (12 atoms, 36 k-points, bands at 8 k-points): 47 s on 16 vCPUs (Intel Xeon).", "Our DFT code, r²SCAN single point (12 atoms, 72 k-points): 4 s on 4 vCPUs (AMD EPYC).", "Our DFT code, HSE06 single point with band energies (12 atoms, 36 k-points, bands at 8 k-points): 55 s on 16 vCPUs (Intel Xeon).", "Our DFT code, r²SCAN single point with band energies (12 atoms, 128 k-points, bands at 4 k-points): 6 s on 4 vCPUs (AMD EPYC).", "Our DFT code, r²SCAN DFPT Γ-point phonons, permittivity and Born charges with their ground state (12 atoms, 72 k-points, further k-points of its own for the field's response): 13 s on 16 vCPUs (AMD EPYC).", "pydefect, finite-size charge corrections, 32 runs: 2 to 3 s each on 4 vCPUs, summing to 67 s.", "Its runs, timed or not, include those on the perfect crystal, and the semilocal search for the defect's structures."]}}